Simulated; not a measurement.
{"formula": "RbCr3F9", "space_group": "P6/mmm", "property": "plasma frequency and Fermi velocity", "method": {"name": "r²SCAN+U (U = 1 eV on Cr)", "program": "The DFT code and BoltzTraP2 26.3.1", "known_error": "In our tests on 28 metals, its plasma frequencies missed the measured ones by 13% in the median and were mostly too high, most of all in the magnets Fe and FeSn, at 1.7 and 2.6 times the measured."}, "notes": ["BoltzTraP2 interpolated the bands from 252 irreducible k-points. The sums over the Fermi surface are at 300 K, without spin–orbit coupling. The plasma frequency is Drude's, unscreened. All electrons are taken to have one mean free path λ, which isn't calculated. Correlations that make electrons heavier are left out.", "These figures depend on the U, and this method can leave a real Mott insulator metallic.", "These are the figures of the magnetic order that is given, and can change much with that order.", "The remaining notes are on the crystal's structure and ground state.", "r²SCAN+U can choose the wrong magnetic order, or give one to a crystal that really has none."], "caution": "Some of these results are doubtful; see the notes after them.", "values": {"plasma_frequency_eV": 1.91, "rms_fermi_velocity_1e5_m_per_s": 4.5, "resistivity_times_mean_free_path_1e-16_ohm_m2": 60.5, "lowest_plasma_frequency_eV": 0.32, "highest_plasma_frequency_eV": 3.28, "resistivity_times_mean_free_path_along_best_axis_1e-16_ohm_m2": 20.6, "resistivity_times_mean_free_path_along_worst_axis_1e-16_ohm_m2": null, "spin_polarisation_of_current_percent": 100}, "structure": {"cell": {"a": 7.393, "c": 3.939}, "sites": [["Rb", "1a", 0, 0, 0], ["Cr", "3g", 0.5, 0, 0.5], ["F", "3f", 0.5, 0, 0], ["F", "6m", 0.2024, 0.4048, 0.5]], "relaxed_in": "r²SCAN+U (U = 1 eV on Cr)", "starting_structure": "a calculated one from the Alexandria database"}, "ground_state": {"method": "r²SCAN+U", "program": "dft", "energy_above_hull_meV_per_atom": 3, "magnetic_order": "ferromagnetic"}, "notes_on_the_results": {"notes": ["The plasma frequency is 0.32 eV in the ab plane and 3.28 along c, with a root mean square of 1.91.", "The resistivity times λ is 2200 × 10⁻¹⁶ Ω m² in the ab plane and 20.6 along c, with a harmonic mean of 60.5. A product of over 999 isn't given as a value, since it is only rough, and the k-mesh's noise can make it far too low.", "The mean plasma frequency is 1.91 eV for the majority spin and 0.00 eV for the minority spin, which add in squares. In these sums the two spins have 0.10 and 0.00 states per eV and atom. With one relaxation time, the current's spin polarisation is 100%, in favour of the majority spin.", "Its free electrons move almost only along one direction. Such a metal often opens a gap by a Peierls distortion, which needs a larger cell or less symmetry than the relaxation allows.", "The remaining notes are on the crystal's structure and ground state.", "The ground state's Fermi level lies about 0.7 eV above a gap of about 1.5 eV, with 1 electron between them for every 13 atoms.", "The crystal comes out as a metal with its U, which suits insulators: a U favours moments, and an order of charges or orbitals that would open a gap can be missed."]}, "run_times": {"this_property": ["r²SCAN+U single point with band energies, 5 runs (13 atoms, 624 k-points, spin-polarised): from 12 s (bands at 108 k-points) to 26 s (bands at 320 k-points) on 16 vCPUs, summing to 1.9 min.", "BoltzTraP2, band interpolation and Boltzmann transport, 3 runs (13 atoms, 3 bands): from 2 s (56 irreducible k-points) to 3 s (252 irreducible k-points) on 4 vCPUs (AMD EPYC), summing to 7 s.", "Together these used 31 vCPU-minutes."]}}